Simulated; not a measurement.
{"molecule": "SiMe3Cl", "what": "How chlorotrimethylsilane ionises, takes up an electron and breaks into ions, in the gas", "formula": "C3H9ClSi", "ligands": {"Me": "methyl"}, "about": "Each species is calculated as one molecule in vacuum, in its lowest form found. Molecules are chosen to fill series, and some have never been made.", "series": ["The ions of MMe3Cl, in the gas", "The ions of SiClX3, in the gas", "The ions of SiMe3X, in the gas", "The ions of SiMeₙCl, in the gas", "The ions of SiMe₄₋ₙClₙ, in the gas", "Ions by the loss of X from SiClX3, in the gas", "Ions by the loss of Me from SiMe3X, in the gas", "Ions by the loss of Me from SiMeₙCl, in the gas", "Ions by the loss of Me from SiMe₄₋ₙClₙ, in the gas", "Ions by the loss of Cl from MMe3Cl, in the gas", "Ions by the loss of Cl from SiClX3, in the gas", "Ions by the loss of X from SiMe3X, in the gas", "Ions by the loss of Cl from SiMeₙCl, in the gas", "Ions by the loss of Cl from SiMe₄₋ₙClₙ, in the gas"], "method": {"program": "PySCF 2.15.1, with density fitting. Our own code converges most of its orbitals, by direct minimisation, moves the atoms, and does some of its sums in a faster order.", "structures": "Relaxed in ωB97X-D3(BJ) and def2-TZVP (def2-SVP on C and H past 12 atoms), with core potentials beyond Kr, and with diffuse s and p functions for an anion. Differences of its forces gave the harmonic vibrations. Hirshfeld's charges and spins rest on spherical, spin-restricted Hartree–Fock atoms in their ground configurations, with fractional fillings.", "search": "A neutral's shapes, conformers and spins were searched with the learned potential OrbMol-v2, and then with DFT. Each ion was relaxed in its likely spins, first in def2-SVP, from the neutral's structure, from forms that the potential proposed and, with up to 8 atoms, from stretched and bent ones. It's the lowest form that any start reached, even if its bonds changed. Other isomers weren't searched for, and may lie lower.", "energies": "Differences of single points on those structures, with all electrons and scalar relativity (X2C), in x2c-TZVPPall with diffuse s, p and d functions (on H, x2c-TZVPall with a diffuse s). Each electronic state is the lowest found in ωB97X-D3(BJ), and the other methods start from it. Open shells are unrestricted, and so is a singlet where that was found to lower it. The main method is ωB97M-V, whose VV10 term is added after convergence, and B2GP-PLYP is a double hybrid. Each species has the spin that is lowest in ωB97M-V, unless all three other functionals put another lower. PBE0, and r²SCAN more so, tend to spread a hole or an extra electron too widely, which makes such ions too stable. An anion counts only if it holds its electron, in ωB97M-V and at its own structure, since the energy of one that doesn't depends on the basis.", "CCSD(T)": "On BHandHLYP's determinant of the same state, in x2c-QZVPPall with diffuse s to f functions (on H, x2c-TZVPPall with diffuse s and p). The empty orbitals are cut to the natural ones with fillings over about 10⁻⁴, and MP2 adds the rest. The valence is correlated, with the outer core of groups 1 to 12 and the filled d shell of groups 13 and 14. It isn't extrapolated to a complete basis.", "shared_terms": "Every method's value includes the same spin–orbit shift, from two-component X2C with Boettger's screening, in a split-valence basis, with 30% exact and 70% non-collinear Slater exchange, whose spin part is scaled where a transition metal's spin would otherwise change. In tests that scaling itself lowered a state by up to 0.14 eV (2% of an ionisation energy), and which states had it isn't recorded. The shift can also miss much of a degenerate level's lowering, which matters most in small radicals of heavy metals. Adiabatic values and thresholds are for 0 K, with the same unscaled zero-point energies. Vertical ones have none. An affinity is positive where the anion lies below the neutral.", "neutrals_whose_search_was_refined_in_PBE0-D3(BJ)_in_dft": ["SiMe3Cl", "SiMe2Cl", "CH3", "SiMe3"]}, "checks_against_measurements": ["On 58 measured vertical ionisation energies of main-group molecules (all closed-shell, and mostly halides, hydrides and organics), ωB97M-V is off by a mean of 0.14 eV (1.3%), which passes the limit of 3% that was set beforehand, as do its trends. It had no case like this one, so this counts as unchecked.", "On 34 measured adiabatic ionisation energies of main-group molecules (mostly small hydrides, halides and alkyls, and none of Ga, In, Sn or Zn), ωB97M-V is off by a mean of 0.16 eV (1.6%), which passes the limit of 3% that was set beforehand, as do its trends. It had no case like this one, so this counts as unchecked.", "On 16 measured thresholds of dissociative ionisation (of halomethanes, three hydrides and three carbonyls), ωB97M-V is off by a mean of 0.25 eV (2.1%), which passes the limit of 3% that was set beforehand, as do its trends. It had no case like this one, so this counts as unchecked.", "Vertical affinities and the other thresholds have no check of their own."], "check_of_the_search": "120 of these molecules, of up to 25 atoms, were drawn at random and calculated again from other starts, with twice the search. Of 63 main-group ones, 59 kept their ionisation energies and adiabatic affinity within 0.05 eV (about 0.5% of an ionisation energy), and in 1 a value changed by over 0.2 eV or only one search found the ion. Of 57 with a transition metal, 54 kept their ionisation energies and adiabatic affinity within 0.05 eV (about 0.5% of an ionisation energy), and in none a value changed by over 0.2 eV or only one search found the ion.", "check_in_a_second_code": "Psi4 1.11 repeated ωB97M-V's single points for 56 small molecules drawn at random, from its own first guess and with no search for the electronic state. Of 99 adiabatic ionisation energies and affinities, 88 agree within 0.02 eV (about 0.2% of an ionisation energy, or 1% of an affinity), and 9 differ by over 0.1 eV. In 8 of those Psi4's total energies are the higher, as they would be if it stopped in a higher state. The median difference is 0.3 meV. ", "ionisation": {"vertical_ionisation_energy": {"eV": {"ωB97M-V": 10.55, "PBE0-D3(BJ)": 10.24, "r²SCAN-D4": 10.04, "B2GP-PLYP-D3(BJ)": 10.52, "CCSD(T)": 10.74}, "agreement": "They agree on its sign, and span 0.70 eV (7% of ωB97M-V's).", "of_which_eV": {"spin–orbit": -0.02}}, "adiabatic_ionisation_energy": {"eV": {"ωB97M-V": 9.77, "PBE0-D3(BJ)": 9.61, "r²SCAN-D4": 9.48, "B2GP-PLYP-D3(BJ)": 9.74, "CCSD(T)": 9.87}, "agreement": "They agree on its sign, and span 0.39 eV (4% of ωB97M-V's).", "of_which_eV": {"zero-point": -0.08, "spin–orbit": 0.0}}, "the_ion's_relaxation_from_the_neutral's_structure_in_ωB97M-V_eV": -0.72, "the_orbital_that_is_emptied_in_ωB97M-V": {"percent_on": {"C 2p": 44, "Cl 3p": 40, "Si 3p": 6, "H 1s": 5}, "rms_radius_Å": 2.0, "without_that_electron_it_is_a": "doublet"}}, "attachment": {"notes": ["At the neutral's structure, SiMe3Cl⁻ isn't bound in these calculations, so no vertical affinity is given.", "No form of SiMe3Cl⁻ was found that holds its electron and lies less than 1 eV above SiMe3Cl, in ωB97X-D3(BJ) and without zero-point energy."]}, "breaking": {"a_threshold_is": "The least energy that an electron has to bring, for two parts at rest in their lowest forms. An ion can appear later than that, since no barrier or rate of breaking is calculated, and attachment happens only at the molecule's resonances, which aren't calculated either. A negative threshold means that the step gives out energy. To break a bond into neutrals or an ion pair, an electron usually has to excite the molecule first, which can take several eV more than the energy given. Only the breaks that are listed were calculated, and another, such as one within a ligand or the loss of H2 or HX, may need less.", "breaks": [{"parts": [{"species": "SiMe2Cl", "name": "chlorodimethylsilicon", "spins": {"SiMe2Cl": "doublet", "SiMe2Cl⁺": "singlet", "SiMe2Cl⁻": "singlet"}, "in_ωB97M-V_eV": {"adiabatic ionisation energy": 6.57, "adiabatic electron affinity": 1.6}}, {"species": "CH3", "name": "methyl radical", "spins": {"CH3": "doublet", "CH3⁺": "singlet", "CH3⁻": "singlet"}, "in_ωB97M-V_eV": {"adiabatic ionisation energy": 9.74, "adiabatic electron affinity": 0.05}}], "thresholds": [{"bond dissociation energy at 0 K": "SiMe3Cl → SiMe2Cl + CH3", "eV": {"ωB97M-V": 4.04, "PBE0-D3(BJ)": 3.81, "r²SCAN-D4": 3.64, "B2GP-PLYP-D3(BJ)": 3.86, "CCSD(T)": 3.96}, "agreement": "They agree on its sign, and span 0.40 eV (10% of ωB97M-V's).", "of_which_eV": {"zero-point": -0.21, "spin–orbit": 0.0}}, {"dissociative ionisation": "e⁻ + SiMe3Cl → SiMe2Cl⁺ + CH3 + 2 e⁻", "eV": {"ωB97M-V": 10.6, "PBE0-D3(BJ)": 10.57, "r²SCAN-D4": 10.44, "B2GP-PLYP-D3(BJ)": 10.54, "CCSD(T)": 10.7}, "agreement": "They agree on its sign, and span 0.26 eV (2% of ωB97M-V's).", "of_which_eV": {"zero-point": -0.22, "spin–orbit": 0.0}, "dissociation_energy_of_SiMe3Cl⁺_into_these_in_ωB97M-V_eV": 0.83}, {"dissociative ionisation": "e⁻ + SiMe3Cl → SiMe2Cl + CH3⁺ + 2 e⁻", "eV": {"ωB97M-V": 13.77, "PBE0-D3(BJ)": 13.8, "r²SCAN-D4": 13.79, "B2GP-PLYP-D3(BJ)": 13.64, "CCSD(T)": 13.77}, "agreement": "They agree on its sign, and span 0.16 eV (1% of ωB97M-V's).", "of_which_eV": {"zero-point": -0.17, "spin–orbit": 0.0}, "dissociation_energy_of_SiMe3Cl⁺_into_these_in_ωB97M-V_eV": 4.0}, {"dissociative attachment": "e⁻ + SiMe3Cl → SiMe2Cl⁻ + CH3", "eV": {"ωB97M-V": 2.44, "PBE0-D3(BJ)": 2.44, "r²SCAN-D4": 2.33, "B2GP-PLYP-D3(BJ)": 2.43, "CCSD(T)": 2.4}, "agreement": "They agree on its sign, and span 0.11 eV (5% of ωB97M-V's).", "of_which_eV": {"zero-point": -0.26, "spin–orbit": 0.0}}, {"dissociative attachment": "e⁻ + SiMe3Cl → SiMe2Cl + CH3⁻", "eV": {"ωB97M-V": 3.98, "PBE0-D3(BJ)": 3.88, "r²SCAN-D4": 3.77, "B2GP-PLYP-D3(BJ)": 3.91, "CCSD(T)": 3.91}, "agreement": "They agree on its sign, and span 0.21 eV (5% of ωB97M-V's).", "of_which_eV": {"zero-point": -0.24, "spin–orbit": 0.0}}, {"ion pair": "e⁻ + SiMe3Cl → SiMe2Cl⁺ + CH3⁻ + e⁻", "eV": {"ωB97M-V": 10.55, "PBE0-D3(BJ)": 10.64, "r²SCAN-D4": 10.57, "B2GP-PLYP-D3(BJ)": 10.59, "CCSD(T)": 10.64}, "agreement": "They agree on its sign, and span 0.09 eV (1% of ωB97M-V's).", "of_which_eV": {"zero-point": -0.25, "spin–orbit": 0.0}}]}, {"parts": [{"species": "SiMe3", "name": "trimethylsilyl radical", "spins": {"SiMe3": "doublet", "SiMe3⁺": "singlet", "SiMe3⁻": "singlet"}, "in_ωB97M-V_eV": {"adiabatic ionisation energy": 6.05, "adiabatic electron affinity": 0.92}}, {"species": "Cl", "name": "chlorine atom", "spins": {"Cl": "doublet", "Cl⁺": "triplet", "Cl⁻": "singlet"}, "in_ωB97M-V_eV": {"adiabatic ionisation energy": 12.99, "adiabatic electron affinity": 3.59}}], "thresholds": [{"bond dissociation energy at 0 K": "SiMe3Cl → SiMe3 + Cl", "eV": {"ωB97M-V": 5.15, "PBE0-D3(BJ)": 4.95, "r²SCAN-D4": 4.95, "B2GP-PLYP-D3(BJ)": 4.99, "CCSD(T)": 5.04}, "agreement": "They agree on its sign, and span 0.20 eV (4% of ωB97M-V's).", "of_which_eV": {"zero-point": -0.08, "spin–orbit": -0.04}}, {"dissociative ionisation": "e⁻ + SiMe3Cl → SiMe3⁺ + Cl + 2 e⁻", "eV": {"ωB97M-V": 11.2, "PBE0-D3(BJ)": 11.18, "r²SCAN-D4": 11.24, "B2GP-PLYP-D3(BJ)": 11.16, "CCSD(T)": 11.29}, "agreement": "They agree on its sign, and span 0.13 eV (1% of ωB97M-V's).", "of_which_eV": {"zero-point": -0.1, "spin–orbit": -0.04}, "dissociation_energy_of_SiMe3Cl⁺_into_these_in_ωB97M-V_eV": 1.43}, {"dissociative ionisation": "e⁻ + SiMe3Cl → SiMe3 + Cl⁺ + 2 e⁻", "eV": {"ωB97M-V": 18.14, "PBE0-D3(BJ)": 17.92, "r²SCAN-D4": 17.97, "B2GP-PLYP-D3(BJ)": 17.88, "CCSD(T)": 17.94}, "agreement": "They agree on its sign, and span 0.26 eV (1% of ωB97M-V's).", "of_which_eV": {"zero-point": -0.08, "spin–orbit": -0.01}, "dissociation_energy_of_SiMe3Cl⁺_into_these_in_ωB97M-V_eV": 8.37}, {"dissociative attachment": "e⁻ + SiMe3Cl → SiMe3⁻ + Cl", "eV": {"ωB97M-V": 4.23, "PBE0-D3(BJ)": 4.23, "r²SCAN-D4": 4.26, "B2GP-PLYP-D3(BJ)": 4.22, "CCSD(T)": 4.12}, "agreement": "They agree on its sign, and span 0.14 eV (3% of ωB97M-V's).", "of_which_eV": {"zero-point": -0.14, "spin–orbit": -0.04}}, {"dissociative attachment": "e⁻ + SiMe3Cl → SiMe3 + Cl⁻", "eV": {"ωB97M-V": 1.57, "PBE0-D3(BJ)": 1.43, "r²SCAN-D4": 1.37, "B2GP-PLYP-D3(BJ)": 1.49, "CCSD(T)": 1.51}, "agreement": "They agree on its sign, and span 0.20 eV (13% of ωB97M-V's).", "of_which_eV": {"zero-point": -0.08, "spin–orbit": 0.0}}, {"ion pair": "e⁻ + SiMe3Cl → SiMe3⁺ + Cl⁻ + e⁻", "eV": {"ωB97M-V": 7.62, "PBE0-D3(BJ)": 7.66, "r²SCAN-D4": 7.67, "B2GP-PLYP-D3(BJ)": 7.65, "CCSD(T)": 7.77}, "agreement": "They agree on its sign, and span 0.15 eV (2% of ωB97M-V's).", "of_which_eV": {"zero-point": -0.1, "spin–orbit": 0.0}}]}], "notes": ["In ωB97M-V the lowest dissociative ionisation here is e⁻ + SiMe3Cl → SiMe2Cl⁺ + CH3 + 2 e⁻, at 10.60 eV. It's the lowest in the other methods too.", "In ωB97M-V the lowest dissociative attachment here is e⁻ + SiMe3Cl → SiMe3 + Cl⁻, at 1.57 eV. It's the lowest in the other methods too."]}, "structures": [{"species": "SiMe3Cl", "spin": "singlet", "in_ωB97X-D3(BJ)": {"parts": [{"part": "Si", "count": 1, "Hirshfeld_charge_e": 0.39}, {"part": "Me", "count": 3, "distances_Å": {"Si–C": 1.861}, "Hirshfeld_charge_e": -0.07}, {"part": "Cl", "count": 1, "distances_Å": {"Si–Cl": 2.079}, "Hirshfeld_charge_e": -0.17}], "angles_degrees": {"C–Si–C": [112], "C–Si–Cl": [107]}, "zero_point_energy_eV": 3.081, "atoms_Å": "Si 0.000 0.000 0.000; C 1.772 -0.124 0.553; H 2.289 0.839 0.406; H 1.832 -0.388 1.620; H 2.309 -0.894 -0.022; C -0.947 1.240 1.013; H -0.522 2.249 0.881; H -2.005 1.270 0.708; H -0.906 0.986 2.084; C -0.124 0.366 -1.820; H -1.176 0.389 -2.145; H 0.329 1.346 -2.047; H 0.400 -0.401 -2.411; Cl -0.877 -1.858 0.319"}}, {"species": "SiMe3Cl⁺", "spin": "doublet", "⟨S²⟩_in_ωB97M-V": 0.75, "starts_relaxed": {"by the learned potential": 20, "by DFT": 2}, "in_ωB97X-D3(BJ)": {"parts": [{"part": "Si", "count": 1, "Hirshfeld_charge_e": 0.5, "Hirshfeld_spin": 0.15}, {"part": "Me", "count": 1, "distances_Å": {"Si–C": 2.205}, "Hirshfeld_charge_e": 0.33, "Hirshfeld_spin": 0.65}, {"part": "Me", "count": 2, "distances_Å": {"Si–C": 1.832}, "Hirshfeld_charge_e": 0.08, "Hirshfeld_spin": 0.05}, {"part": "Cl", "count": 1, "distances_Å": {"Si–Cl": 1.999}, "Hirshfeld_charge_e": 0.01, "Hirshfeld_spin": 0.09}], "angles_degrees": {"C–Si–C": [101, 121], "C–Si–Cl": [98, 115]}, "zero_point_energy_eV": 3.0, "atoms_Å": "Si 0.000 0.000 0.000; C 2.105 -0.100 0.646; H 2.350 0.941 0.394; H 1.975 -0.351 1.705; H 2.482 -0.888 -0.017; C -0.651 1.264 1.155; H -0.170 2.241 0.996; H -1.730 1.371 0.940; H -0.545 0.958 2.206; C 0.209 0.354 -1.785; H -0.804 0.389 -2.226; H 0.690 1.330 -1.949; H 0.774 -0.436 -2.301; Cl -0.513 -1.883 0.432"}}], "run_times": ["ωB97X-D3(BJ) relaxations of a neutral species, with its vibrations, and its single points in four functionals and with spin–orbit coupling, and its ions at that structure, its Hartree–Fock orbitals and its dipole in small fields, in PySCF, 5 runs (1 to 14 atoms): 20 to 636 s each on 4 vCPUs (AMD EPYC).", "CCSD(T) in a quadruple-zeta basis, in PySCF, 9 runs (10 to 14 atoms): 64 to 946 s each on 8 vCPUs (AMD EPYC).", "search over the ions' shapes, conformers and spins, with the learned potential OrbMol-v2, 4 runs (4 to 14 atoms): 24 to 48 s each on 4 vCPUs (AMD EPYC).", "ωB97X-D3(BJ) relaxations of a cation, with its vibrations, and its single points in four functionals and with spin–orbit coupling, in PySCF, 5 runs (1 to 14 atoms): 14 to 669 s each on 4 vCPUs (AMD EPYC).", "ωB97X-D3(BJ) relaxations of an anion, in PySCF (14 atoms): 350 s on 4 vCPUs (AMD EPYC).", "ωB97X-D3(BJ) relaxations of an anion, with its vibrations, and its single points in four functionals and with spin–orbit coupling, in PySCF, 4 runs (1 to 13 atoms): 13 to 405 s each on 4 vCPUs (AMD EPYC).", "CCSD(T) in a quadruple-zeta basis, in PySCF, 6 runs (1 to 4 atoms): 6 to 14 s each on 4 vCPUs (AMD EPYC)."]}